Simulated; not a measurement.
{"formula": "Ca2Nb2O7", "space_group": "Fd-3m", "property": "electric field gradients and quadrupole couplings", "method": {"name": "r²SCAN", "program": "dft", "known_error": "In our tests on 74 crystals, 83 quadrupole couplings of various elements lay typically 10% from the measured ones, and within 25% four times in five, though small ones can be far off."}, "notes": ["The gradients are for atoms at rest. Vzz is the tensor's principal value of largest size. A coupling is the size of eQVzz/h, for the isotope's tabulated quadrupole moment Q (Stone, IAEA, INDC(NDS)-0833, 2021). A site's number counts its element's sites in the structure's order.", "The remaining notes are on the crystal's structure and ground state.", "A real form can lie above another if it is made at high pressure or temperature. DFT can also misrank two forms, as r²SCAN puts rutile above anatase, and hcp Co above bcc.", "The gap in r²SCAN is typically 20 to 30% too narrow, by our tests."], "caution": "Some of these results are doubtful; see the notes after them.", "values": {"sites": {"Ca": {"Vzz_1e21_V_per_m2": -9.08, "asymmetry": 0.0, "isotope": "43Ca", "quadrupole_coupling_size_MHz": 8.96, "highest_NQR_line_MHz": 1.92}, "Nb": {"Vzz_1e21_V_per_m2": 2.72, "asymmetry": 0.0, "Vzz_axis": "along ⟨111⟩", "isotope": "93Nb", "quadrupole_coupling_size_MHz": 21.1, "highest_NQR_line_MHz": 3.51}, "O1": {"Vzz_1e21_V_per_m2": 0.0}, "O2": {"Vzz_1e21_V_per_m2": 0.37, "asymmetry": 0.96, "isotope": "17O", "quadrupole_coupling_size_MHz": 0.229, "highest_NQR_line_MHz": 0.061}}}, "structure": {"origin_choice": 2, "cell": {"a": 10.435}, "sites": [["Ca", "16c", 0, 0, 0], ["Nb", "16d", 0.5, 0.5, 0.5], ["O", "8a", 0.125, 0.125, 0.125], ["O", "48f", 0.4325, 0.125, 0.125]], "relaxed_in": "r²SCAN", "starting_structure": "a calculated one from the Materials Project"}, "ground_state": {"method": "r²SCAN", "program": "dft", "energy_above_hull_meV_per_atom": 39, "magnetic_order": "none"}, "notes_on_the_results": {"notes": ["By Löwdin's projections, Nb's d orbitals hold 2.99 electrons, and dxy + dx²−y² − (dxz + dyz)/2 − dz² is +0.02, with z along the axis of Vzz. These counts move charge from anions to cations, so they compare only between sites with like neighbours, and to about 0.03 electron. A positive imbalance makes Vzz more positive, but uneven p orbitals, which aren't counted, often outweigh it.", "Where the asymmetry is near 1, Vzz's sign and axis say little.", "The remaining notes are on the crystal's structure and ground state.", "The crystal lies 39 meV per atom above another structure of this formula, in space group Pna2_1."]}, "run_times": {"this_property": ["r²SCAN single point with electric field gradients (22 atoms, 5×5×5 k-mesh): 6 s on 4 vCPUs (AMD EPYC).", "r²SCAN single point (22 atoms, 5×5×5 k-mesh): 6 s on 4 vCPUs (AMD EPYC).", "Together these used 48 vCPU-seconds."]}}